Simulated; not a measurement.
{"formula": "Cr2VMoO6", "space_group": "R3", "property": "electric field gradients and quadrupole couplings", "method": {"name": "r²SCAN+U (U = 1 eV on Cr, 1 eV on V and 2.7 eV on Mo)", "program": "our DFT code", "known_error": "In our tests on 74 crystals, none a known magnet or with a U, 83 quadrupole couplings lay typically 10% from the measured ones, but small ones can be far off, and in four salts with nearly degenerate d orbitals Fe's Mössbauer splittings were mostly 1.6 to 3 times too large."}, "notes": ["The gradients are for atoms at rest. Vzz is the tensor's principal value of largest size. A coupling is the size of eQVzz/h, for the isotope's tabulated quadrupole moment Q (Stone, IAEA, INDC(NDS)-0833, 2021). A site's number counts its element's sites in the structure's order.", "The gradients are those of the magnetic state, whose order, uneven filling of the orbitals or slight distortion can give a site a gradient or an asymmetry that the structure's symmetry forbids. Where it makes a site's atoms differ, the largest is given. An NQR line leaves out the hyperfine field of that order, which would split it.", "The remaining notes are on the crystal's structure and ground state.", "In r²SCAN+U, our DFT code puts Mo₂O₃, of which our lists have no measured sample, 0.2 eV per Mo below a mixture of Mo and MoO₂, with the metal at its fitted energy. VASP, whose U acts on other orbitals, puts it 0.1 eV above. So the energy of a reaction in which trivalent Mo changes its valence is unsure by a few tenths of an eV per Mo, which can bear on the energy above the hull.", "The gap in r²SCAN+U may be too narrow, but a U on Mo or W can also open a gap in a crystal that is really a metal.", "r²SCAN+U can choose the wrong magnetic order, or give one to a crystal that really has none."], "caution": "The crystal's structure or ground state is in some doubt; see the notes after the results.", "structure": {"cell": {"a": 5.077, "c": 13.95}, "sites": [["Cr", "3a", 0, 0, 0], ["Cr", "3a", 0, 0, 0.4994], ["V", "3a", 0, 0, 0.697], ["Mo", "3a", 0, 0, 0.1957], ["O", "9b", 0.0118, 0.3196, 0.0939], ["O", "9b", 0.0214, 0.7128, 0.598]], "relaxed_in": "r²SCAN+U (U = 1 eV on Cr, 1 eV on V and 2.7 eV on Mo)", "starting_structure": "a calculated one from the Alexandria database"}, "values": {"sites": {"Cr1": {"Vzz_1e21_V_per_m2": 0.22, "asymmetry": 0.0, "isotope": "53Cr", "quadrupole_coupling_size_MHz": 0.804, "highest_NQR_line_MHz": 0.402}, "Cr2": {"Vzz_1e21_V_per_m2": -0.74, "asymmetry": 0.0, "isotope": "53Cr", "quadrupole_coupling_size_MHz": 2.69, "highest_NQR_line_MHz": 1.34}, "V": {"Vzz_1e21_V_per_m2": 8.67, "asymmetry": 0.0, "Vzz_axis": "along c", "isotope": "51V", "quadrupole_coupling_size_MHz": 10.9, "highest_NQR_line_MHz": 2.34}, "Mo": {"Vzz_1e21_V_per_m2": 0.23, "asymmetry": 0.0, "isotope": "95Mo", "quadrupole_coupling_size_MHz": 0.122, "highest_NQR_line_MHz": 0.037}, "O1": {"Vzz_1e21_V_per_m2": -3.56, "asymmetry": 0.68, "isotope": "17O", "quadrupole_coupling_size_MHz": 2.2, "highest_NQR_line_MHz": 0.614}, "O2": {"Vzz_1e21_V_per_m2": -4.03, "asymmetry": 0.8, "isotope": "17O", "quadrupole_coupling_size_MHz": 2.49, "highest_NQR_line_MHz": 0.682}}}, "ground_state": {"method": "r²SCAN+U", "program": "our DFT code", "energy_above_hull_meV_per_atom": 22, "magnetic_order": "ferrimagnetic"}, "notes_on_the_results": {"notes": ["By Löwdin's projections, V's d orbitals hold 3.26 electrons, and dxy + dx²−y² − (dxz + dyz)/2 − dz² is +0.50, with z along the axis of Vzz. These counts move charge from anions to cations, so they compare only between sites with like neighbours, and to about 0.03 electron. A positive imbalance makes Vzz more positive, but uneven p orbitals, which aren't counted, often outweigh it.", "The remaining notes are on the crystal's structure and ground state.", "The electrons with a U may settle in several states, and this is the lowest that a search found in this cell."]}, "run_times": {"this_property": ["Our DFT code, r²SCAN+U single point with electric field gradients (10 atoms, 8×8×8 k-mesh, spin-polarised): 19 s on 16 vCPUs (AMD EPYC).", "Our DFT code, r²SCAN+U single point (10 atoms, 8×8×8 k-mesh, spin-polarised): 28 s on 16 vCPUs (AMD EPYC).", "Together these used 13 vCPU-minutes."]}}